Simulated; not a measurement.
{"formula": "Ni5Pt2", "space_group": "C2/m", "property": "magnetic ground state among collinear orders", "method": {"name": "r²SCAN", "program": "dft", "known_error": "On metals of V to Ni other than oxides and halides in our tests, it told rightly whether a magnet has a net moment or is an antiferromagnet in 82 of 96, made strong magnets' net moments 14% too large on average, and gave moments to 13 of 22 that have no magnetic order. Its competing phases and elements may have used one too. Put on one zero, their energies agreed within 0.13 meV per atom in nine of ten, but about one magnetic run in fifty ended in another state."}, "notes": ["The moments are spins alone, and a site's is that within a sphere whose radius is about 0.4 of its atom's shortest bond.", "A label such as Ni1 counts that element's sites, in the structure's order.", "The values with spin–orbit coupling rest on a further run, with no atom moved and the spins started along c. All the others leave it out.", "Moments that are too large can reverse the polarisation's sign, as they do in iron.", "In our tests r²SCAN made most magnetic metals' net moments too large, a few by over half. A weak moment can be several times too large, and even a large one may not be real."], "caution": "Some of these results are doubtful; see the notes after them.", "values": {"magnetic_order": "ferromagnetic", "kind_of_order_is_decided_in_this_method": true, "net_moment_μB_per_formula_unit": 4.7, "magnetisation_T": 0.65, "site_moments_μB": {"Ni1": 0.82, "Ni2": 0.88, "Ni3": 0.89, "Pt": 0.36}, "spin_polarisation_at_fermi_level_percent": -75, "with_spin_orbit": {"sizes_of_spin_moments_μB": {"Ni": 0.84, "Pt": 0.34}, "net_spin_moment_μB_per_formula_unit": 4.49}, "without_it_on_the_same_k_points": {"sizes_of_spin_moments_μB": {"Ni": 0.86, "Pt": 0.35}, "net_spin_moment_μB_per_formula_unit": 4.57}, "list_of_orders": [{"order": "parallel spins", "energy_meV_per_magnetic_atom": 0}, {"order": "spins opposed in none of the Ni3–Ni3 pairs at 2.44 Å, none of the Ni2–Ni2 pairs at 2.47 Å and all of the Ni2–Ni3 pairs at 2.57 Å (0.1 μB on Pt)", "energy_meV_per_magnetic_atom": 63}, {"order": "spins opposed in all of the Ni3–Ni3 pairs at 2.44 Å, all of the Ni2–Ni2 pairs at 2.47 Å, all of the Ni2–Pt pairs at 2.53 Å and none of the Ni2–Ni3 pairs at 2.57 Å", "energy_meV_per_magnetic_atom": 80}]}, "structure": {"cell": {"a": 8.062, "b": 3.677, "c": 5.762, "beta": 98.7}, "sites": [["Ni", "2a", 0, 0, 0], ["Ni", "4i", 0.1366, 0, 0.4285], ["Ni", "4i", 0.4279, 0, 0.298], ["Pt", "4i", 0.2893, 0, 0.8452]], "relaxed_in": "r²SCAN", "starting_structure": "a calculated one from the Alexandria database"}, "ground_state": {"method": "r²SCAN", "program": "dft", "energy_above_hull_meV_per_atom": 17}, "notes_on_the_results": {"notes": ["By their coarse meshes of k-points, the list's energies can be several meV off.", "The polarisation is averaged over about 0.1 eV, and is negative since it favours the minority spin.", "This is the lowest state found from 36 collinear starts. The list's distances and energies, per Ni, are from rougher runs with fewer k-points, on the structure relaxed from parallel spins. With the two compared states relaxed and with the full k-points, the best other state lies 60 meV per Ni higher. The list leaves out further states, from +86 up."]}}